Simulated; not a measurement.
{"formula": "Zn8Se7S", "space_group": "F-43m", "property": "point defect", "of": {"defect": "F on S's site"}, "method": {"name": "HSE06 supercell at one k-point, with the atoms relaxed from where r²SCAN left them after a search in PBEsol, and corrected for its size, with r²SCAN's changes of energy in a larger supercell of 128 atoms", "program": "VASP 6.6.1, with our DFT code for the band gap and the permittivities, and pydefect 0.10.1 for the correction", "known_error": "Twenty donors' levels were 0.13 eV from measured ones on average, but the eight deeper than 0.1 eV were 0.3 off and the worst 1.2; those tests had no larger supercell and no relaxation in the hybrid."}, "notes": ["Charges from +1 to −1 were calculated, in a supercell of 64 atoms whose images lie 11.3 Å apart. There, at one mean-value k-point, away from Γ, VASP relaxed ten defect structures with PBEsol, and then, with r²SCAN, the best at each charge that the defect held. A relaxation stops, often at its first step in the second functional, once it is predicted to gain under 4 meV more in the first or 8 meV in the second, and that gain is counted. One that runs out of steps may have up to 50 meV left. The size correction (after Kumagai and Oba) uses a static permittivity of 9.4.", "Only the nearest neighbours are listed, so longer bonds may be left out.", "The remaining notes are on the crystal's structure and ground state.", "The gap in r²SCAN is typically 20 to 30% too narrow, by our tests."], "caution": "Some of these results are doubtful; see the notes after them.", "structure": {"cell": {"a": 11.264}, "sites": [["Zn", "16e", 0.1252, 0.1252, 0.1252], ["Zn", "16e", 0.6216, 0.6216, 0.6216], ["Se", "4a", 0, 0, 0], ["Se", "24g", 0.5006, 0.25, 0.25], ["S", "4b", 0.5, 0.5, 0.5]], "relaxed_in": "r²SCAN", "starting_structure": "an ordered model of a disordered alloy, made by putting other elements into a structure from the Materials Project or the Crystallography Open Database and relaxing it with the learned potential PET-OMat"}, "values": {"host_band_gap_eV": 2.47, "stable_charges": [1, -1], "transition_levels": [{"charges": "+1/-1", "above_valence_band_eV": 2.12, "below_conduction_band_eV": 0.35}]}, "ground_state": {"method": "r²SCAN", "program": "our DFT code", "energy_above_hull_meV_per_atom": 5, "magnetic_order": "none"}, "notes_on_the_results": {"notes": ["VASP then relaxed the perfect cell and three of the defect's structures in HSE06, on the same lattice. The perfect cell's atoms hardly moved. The valence-band top is the perfect cell's highest level, moved by r²SCAN's step from its k-point to the true top, and the gap of 2.5 eV is HSE06's by our DFT code.", "With r²SCAN, VASP also relaxed the states that are stable or nearly so in a larger supercell, of 128 atoms whose images lie 15.9 Å apart, and corrected them likewise. That changed their energies by +0.04 eV at +1, +0.04 eV at 0 and +0.05 eV at −1. HSE06 wasn't run in that cell, and its energies at those charges are given the same changes.", "As the Fermi level rises through the gap, the defect's charge goes from +1 to −1. (+1/−1) lies 2.12 eV above the valence-band top and 0.35 eV below the conduction-band bottom. It takes more than one electron at once (negative U), and there the charge 0 lies 0.33 eV higher by a hydrogen-like estimate.", "Counting from the valence-band top, the study from r²SCAN's energies, in the same gap, has (+1/−1) at 2.00 eV.", "At a charge of +1, it has 2 Zn at 2.02 Å, where S had 4 Zn at 2.37 Å (of which 2 Zn are now 3.41 Å away), and lies 0.7 Å off the site. At a charge of −1, it has 2 Zn at 2.00 Å, where S had 4 Zn at 2.37 Å (of which 2 Zn are now 2.88 to 2.92 Å away), and lies 1.2 Å off the site, and 2 Zn atoms have moved 0.7 Å towards the defect's site.", "The defect's own relaxation in HSE06 gained 0.01 eV at +1, 0.02 eV at 0 and 0.01 eV at −1.", "HSE06 often makes so wide a gap too narrow, by a few tenths of an eV or, in the widest, by over 2 eV, so levels may lie further from one edge or both than is given, and one just inside the true gap may be missed."]}, "run_times": {"this_property": ["Our DFT code, r²SCAN single point (16 atoms, 3×3×3 k-mesh): 11 s on 4 vCPUs (AMD EPYC).", "Our DFT code, HSE06 single point with band energies (16 atoms, 3×3×3 k-mesh, bands at 1 k-point): 40 s on 16 vCPUs (AMD EPYC).", "Our DFT code, r²SCAN single point with band energies (16 atoms, 4×4×4 k-mesh, bands at 4 k-points): 17 s on 4 vCPUs (AMD EPYC).", "Our DFT code, r²SCAN DFPT Γ-point phonons, permittivity and Born charges with their ground state (16 atoms, 4×4×4 k-mesh, further k-points of its own for the field's response): 63 s on 16 vCPUs (AMD EPYC).", "pydefect, finite-size charge corrections, 13 runs: 2 to 3 s each on 4 vCPUs (AMD EPYC), summing to 30 s.", "Its runs, timed or not, include those on the perfect crystal, and the semilocal search for the defect's structures."]}}